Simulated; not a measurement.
{"formula": "TiMo7", "space_group": "R-3m", "property": "relaxed structure and formation energy", "method": {"name": "r²SCAN", "program": "dft", "known_error": "On alloys and other crystals with few anions or none in our tests, it missed measured formation enthalpies by 0.05 eV per atom and volumes by 1.5% on average. Its competing phases and elements may have used any of our builds. Put on one zero, their energies agreed within 0.13 meV per atom in nine of ten, but about one magnetic run in fifty ended in another state."}, "notes": ["A learned potential took the relaxation's first steps, and DFT finished it. No distortion of lower symmetry was looked for, except any that an order of spins or orbitals brings, so the crystal may be unstable against one.", "The hull is built from a list of measured and predicted phases of these elements, in the same method. Most of those were relaxed by a learned potential and then loosely by DFT, which in a few left the potential's cell as it was.", "In our tests the cohesive energies of 22 transition metals missed by 0.4 eV per atom on average, and a compound carries its elements' errors in proportion.", "The states at the Fermi level are averaged over about 0.1 eV.", "A label such as Mo1 counts that element's sites, in the structure's order.", "The formation energy is relative to ω-Ti (lower in r²SCAN than its usual form) and bcc Mo."], "caution": "Some of these results are doubtful; see the notes after them.", "structure": {"cell": {"a": 8.897, "c": 10.933}, "sites": [["Ti", "6c", 0, 0, 0.127], ["Mo", "6c", 0, 0, 0.377], ["Mo", "18h", 0.1663, 0.8337, 0.4576], ["Mo", "18h", 0.1663, 0.8337, 0.7083]], "relaxed_in": "r²SCAN", "before_relaxation": {"source": "a calculated one from the Alexandria database", "space_group": "R-3m", "cell": {"a": 8.934, "c": 10.972}, "sites": [["Ti", "6c", 0, 0, 0.1269], ["Mo", "6c", 0, 0, 0.3765], ["Mo", "18h", 0.1665, 0.8335, 0.4578], ["Mo", "18h", 0.1666, 0.8334, 0.7085]]}}, "values": {"formation_energy_eV_per_atom": -0.082, "energy_above_hull_meV_per_atom": 10, "cohesive_energy_eV_per_atom": 5.59, "band_gap_eV": 0.0, "states_at_fermi_level_per_eV_per_atom": 0.48, "unenhanced_sommerfeld_coefficient_mJ_per_K2_per_mol_of_atoms": 1.13, "density_g_per_cm3": 9.57, "volume_Å3_per_atom": 15.61, "magnetic_order": "none", "dimensions_of_bonding": 3, "is_polar": false, "nearest_neighbours_Å": {"Mo–Mo": 2.69, "Ti–Mo": 2.73}, "neighbours": {"Ti": "13 Mo (7 at 2.73 to 2.74 and 6 at 3.13 to 3.17 Å) and 1 Ti at 2.78 Å", "Mo1": "13 Mo (7 at 2.69 to 2.73 and 6 at 3.14 to 3.16 Å) and 1 Ti at 2.73 Å", "Mo2": "13 Mo (7 at 2.71 to 2.74 and 6 at 3.14 to 3.16 Å) and 1 Ti at 2.73 Å", "Mo3": "11 Mo (7 at 2.72 to 2.74 and 4 at 3.14 to 3.16 Å) and 3 Ti (1 at 2.74, 1 at 3.13 and 1 at 3.17 Å)"}, "lowest_mixture_of_other_formulas": [{"formula": "Ti2Mo13", "space_group": "P-1", "share_of_atoms": 0.625, "formation_energy_eV_per_atom": -0.098, "structure_is_by_analogy": true}, {"formula": "TiMo8", "space_group": "I4/mmm", "share_of_atoms": 0.375, "formation_energy_eV_per_atom": -0.084, "structure_is_from": "OQMD"}], "energy_above_that_mixture_meV_per_atom": 10}, "notes_on_the_results": {"notes": ["Another structure of this formula, one from OQMD in space group P4/mmm, lies 5 meV per atom below the crystal, which counts as a tie, and has nearly the same volume.", "No lower state came from starting with parallel or opposed spins."]}, "run_times": {"relaxation_and_ground_state": ["The learned potential PET-MAD, first guess at the structure, which DFT may not use (16 atoms): 10 s on 4 vCPUs (AMD EPYC).", "r²SCAN single point, 6 runs (16 atoms): from 22 s (128 k-points, light settings) to 57 s (128 k-points, spin-polarised, light settings) on 4 vCPUs, summing to 3.6 min.", "r²SCAN single point, 4 runs: from 14 s (16 atoms, 500 k-points) to 40 s (32 atoms, 64 k-points, spin-polarised, light settings) on 16 vCPUs (Intel Xeon), summing to 1.8 min.", "r²SCAN relaxation (16 atoms, 175 k-points, 5 steps): 12 s on 16 vCPUs (Intel Xeon).", "r²SCAN single point with band energies (16 atoms, 196 k-points, bands at 98 k-points): 14 s on 16 vCPUs (Intel Xeon).", "Together these used 51 vCPU-minutes."]}}